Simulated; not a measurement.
{"formula": "MnRhSbO6", "space_group": "C2/c", "property": "Mössbauer parameters", "of": {"nucleus": "121Sb"}, "method": {"name": "r²SCAN", "program": "dft", "known_error": "In our tests its isomer shifts missed 16 measured ones by 0.5 mm/s on average, and its quadrupole couplings missed 83 measured ones of various elements, three of them Sb's, by 10% in the median."}, "notes": ["The parameters are for atoms at rest. Velocities are for the γ ray of 37.13 keV. They are calculated without the U, on the structure and in the magnetic order that r²SCAN+U gave. The coupling is eQVzz, for the ground level's tabulated quadrupole moment Q of −543 mb (Stone, IAEA, INDC(NDS)-0833, 2021).", "The hyperfine field rests on the calculated magnetic order, leaves out its orbital and dipolar parts, and isn't given as a value. At Sb in Pd₂MnSb it was 15% too large (Phys. Rev. C 13, OSTI 7362589).", "The isomer shift is against InSb, from the density at the nucleus by a straight line that is fitted to the measured shifts of 16 sites. In our tests that line put InSb itself at +0.47 mm/s, and not at zero. How well it ranks similar crystals hasn't been tested.", "Spin–orbit coupling is left out, which can move the gradients at and beside Sb. In our tests it moved some heavy elements' by next to nothing, and Bi's in Bi₂Se₃ by over half.", "The gradients are those of the magnetic state, whose order, uneven filling of the orbitals or slight distortion can give a site a gradient or an asymmetry that the structure's symmetry forbids.", "The remaining notes are on the crystal's structure and ground state.", "The magnetic orders were compared without spin–orbit coupling, which is strong on Rh, and can change which is lowest.", "r²SCAN+U can choose the wrong magnetic order, or give one to a crystal that really has none.", "With a U, an order of the d orbitals can distort a crystal far more than it really does."], "caution": "The crystal's structure or ground state is in some doubt; see the notes after the results.", "structure": {"cell": {"a": 5.192, "b": 8.691, "c": 8.707, "beta": 93.17}, "sites": [["Mn", "4a", 0, 0, 0], ["Rh", "4e", 0, 0.3314, 0.25], ["Sb", "4e", 0, 0.6656, 0.25], ["O", "8f", 0.1454, 0.4968, 0.1293], ["O", "8f", 0.163, 0.167, 0.1263], ["O", "8f", 0.1647, 0.1719, 0.6273]], "relaxed_in": "r²SCAN+U (U = 1.7 eV on Mn)", "starting_structure": "a calculated one from the Alexandria database"}, "values": {"sites": {"Sb": {"isomer_shift_mm_per_s": 6.73, "quadrupole_coupling_mm_per_s": -2.43, "Vzz_1e21_V_per_m2": 5.54, "asymmetry": 0.36, "Vzz_axis": "at 70° to its shortest bond (to O)", "contact_hyperfine_field_T": null}}}, "ground_state": {"method": "r²SCAN+U", "program": "dft", "energy_above_hull_meV_per_atom": 131, "magnetic_order": "ferrimagnetic"}, "notes_on_the_results": {"notes": ["At Sb the calculation gives a contact hyperfine field of +34.0 T, counted as positive along the crystal's net spin moment.", "By Löwdin's projections, Sb's valence shell holds 1.04 s and 1.74 p electrons, of which the p orbital along the axis of Vzz holds 0.57 electrons, and the two across it 0.59 each on average. These counts move charge from anions to cations, so they compare only between sites with like neighbours, and to about 0.03 electron. In our tests an imbalance of under 0.2 electron followed the gradient poorly. In a few test crystals an s electron was worth about −19 mm/s of shift, and a p electron +1.", "The remaining notes are on the crystal's structure and ground state.", "The electrons with a U may settle in several states, and this is the lowest that a search found in this cell.", "The crystal comes out as a metal with its U, which suits insulators: a U favours moments, and an order of charges or orbitals that would open a gap can be missed.", "r²SCAN+U can leave a compound of trivalent Mn without a gap, and in another magnetic order, where the real one is an insulating antiferromagnet.", "The search for its ground state included starts in which octahedra of Mn had been given a Jahn–Teller distortion. Other distortions weren't searched for, so the crystal may be unstable against one.", "Its competing phases had fewer starts in their searches, so one with Mn may have a lower state too, which would raise the energy above the hull."]}, "run_times": {"this_property": ["r²SCAN single point, 3 runs (18 atoms, spin-polarised): from 57 s (48 k-points) to 8.8 min (500 k-points) on 4 vCPUs (Intel Xeon), summing to 15 min.", "r²SCAN single point with electric field gradients (18 atoms, 960 k-points, spin-polarised): 2.7 min on 16 vCPUs (Intel Xeon).", "r²SCAN single point with electric field gradients (18 atoms, 500 k-points, spin-polarised): 8.8 min on 4 vCPUs (Intel Xeon).", "Together these used 2.3 vCPU-hours."]}}